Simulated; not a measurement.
{"formula": "K3ReO2(CN)4", "space_group": "P-1", "property": "Seebeck coefficient against doping and temperature", "of": {"carriers": "holes"}, "method": {"name": "Boltzmann equation at a constant relaxation time, on r²SCAN's bands with spin–orbit coupling", "program": "The DFT code and BoltzTraP2 26.3.1", "known_error": "In our only tests with gaps over 1 eV in r²SCAN, on three oxides and TiCoSb, whose gaps reach 2.2 eV, it fell short of all 14 measured coefficients, typically by a third."}, "notes": ["BoltzTraP2 interpolated the bands from 76 k-points that symmetry leaves distinct, and misses further points near the edges by about 1 meV.", "Each mass is that of one parabolic band with as many holes and the same conductivity or Seebeck coefficient.", "The values without an axis are for grains of all orientations side by side. In so low a symmetry the axes are the conductivity's principal ones, which are found anew at each doping and temperature.", "While one sign of carrier conducts, the coefficient depends on how the relaxation time changes with energy, and not on its length. The second set of values has scattering in proportion to the density of states, which in doped crystals missed measurements by more, nearly always falling short, and sometimes had the wrong sign.", "The highest power factor is sought among the dopings of 10¹⁷ to 10²¹ per cm³ that give the coefficient the carriers' own sign, and leave the Fermi level within 0.5 eV of the gap.", "Doping only moves the Fermi level in the static crystal's bands, which is crude at 10²¹ per cm³. Phonon drag and polarons are left out, and whether the crystal can be so doped or so heated isn't calculated.", "The remaining notes are on the crystal's structure and ground state.", "The gap in r²SCAN is typically 20 to 30% too narrow, by our tests."], "caution": "Some of these results are doubtful; see the notes after them.", "structure": {"cell": {"a": 6.315, "b": 6.968, "c": 7.45, "alpha": 107.87, "beta": 110.14, "gamma": 104.72}, "sites": [["K", "1a", 0, 0, 0], ["K", "2i", 0.4588, 0.6648, 0.3032], ["Re", "1g", 0, 0.5, 0.5], ["C", "2i", 0.1007, 0.4022, 0.7487], ["C", "2i", 0.3259, 0.7935, 0.6712], ["O", "2i", 0.1608, 0.3643, 0.3897], ["N", "2i", 0.1549, 0.3421, 0.8808], ["N", "2i", 0.4914, 0.0521, 0.2532]], "relaxed_in": "r²SCAN", "starting_structure": "a measured one from the Crystallography Open Database"}, "values": {"net_doping_per_cm3": [1e+18, 1e+19, 1e+20, 1e+21], "seebeck_coefficient_microvolt_per_K": {"300 K": [774, 575, 376, 170], "600 K": [776, 577, 378, 169], "900 K": [774, 576, 376, 167]}, "seebeck_coefficient_with_scattering_by_density_of_states_microvolt_per_K": {"300 K": [776, 577, 379, 178], "600 K": [784, 586, 386, 179], "900 K": [782, 584, 384, 176]}, "seebeck_coefficient_by_axis_microvolt_per_K": {"best conducting": {"300 K": [772, 573, 374, 168], "600 K": [775, 576, 377, 168], "900 K": [774, 575, 376, 166]}, "second": {"300 K": [779, 581, 382, 176], "600 K": [779, 581, 382, 173], "900 K": [777, 578, 379, 170]}, "third": {"300 K": [752, 554, 354, 143], "600 K": [758, 560, 360, 150], "900 K": [761, 563, 363, 153]}}, "conductivity_over_relaxation_time_1e18_per_ohm_m_s": {"300 K": [0.0012, 0.012, 0.12, 1.1], "600 K": [0.0007, 0.007, 0.07, 0.63], "900 K": [0.0005, 0.005, 0.049, 0.44]}, "conductivity_over_relaxation_time_by_axis_1e18_per_ohm_m_s": {"best conducting": {"300 K": [0.0021, 0.021, 0.21, 1.9], "600 K": [0.0012, 0.012, 0.12, 1.1], "900 K": [0.00085, 0.0085, 0.084, 0.75]}, "second": {"300 K": [0.0013, 0.013, 0.13, 1.2], "600 K": [0.00081, 0.0081, 0.081, 0.73], "900 K": [0.00058, 0.0058, 0.057, 0.52]}, "third": {"300 K": [0.00017, 0.0017, 0.016, 0.14], "600 K": [8.4e-05, 0.00084, 0.0083, 0.071], "900 K": [5.5e-05, 0.00055, 0.0054, 0.047]}}, "fermi_level_below_the_valence_band_top_eV": {"300 K": [-0.2, -0.14, -0.08, -0.01], "600 K": [-0.42, -0.3, -0.18, -0.06], "900 K": [-0.65, -0.47, -0.29, -0.1]}, "conductivity_mass_in_electron_masses": {"300 K": [24, 24, 24, 26], "600 K": [40, 40, 40, 45], "900 K": [57, 57, 57, 64]}, "seebeck_mass_in_electron_masses": {"300 K": [8.8, 8.8, 8.6, 7.3], "600 K": [4.5, 4.4, 4.4, 3.7], "900 K": [2.9, 2.9, 2.9, 2.4]}, "highest_power_factor_over_relaxation_time_1e10_W_per_m_K2_s": {"300 K": 3.2, "600 K": 1.9, "900 K": 1.3}, "doping_at_that_power_factor_per_cm3": {"300 K": 7e+20, "600 K": 7e+20, "900 K": 7e+20}, "seebeck_coefficient_at_that_power_factor_microvolt_per_K": {"300 K": 199, "600 K": 206, "900 K": 204}, "gap_of_these_bands_eV": 2.77}, "ground_state": {"method": "r²SCAN", "program": "dft", "energy_above_hull_meV_per_atom": 126, "magnetic_order": "none"}, "notes_on_the_results": {"notes": ["The holes are so heavy that they may hop rather than move in bands, which the calculation assumes.", "The bands have a gap of 2.77 eV, against a gap of 2.84 eV without spin–orbit coupling.", "Within 0.3 eV of their top, the valence bands have maxima at the zone-boundary point k = (0.5, 0, 0) (one valley). Here k is in the reciprocal axes of the conventional cell. Valleys with a barrier of under 15 meV between them count as one.", "The remaining notes are on the crystal's structure and ground state.", "Learned potentials relaxed some other structures of this formula and put them higher, and DFT didn't calculate them, so one may still be lower."]}, "run_times": {"this_property": ["r²SCAN+SOC single point with band energies, 2 runs (14 atoms, 36 k-points): 27 s (bands at 32 k-points) and 43 s (bands at 76 k-points) on 16 vCPUs (Intel Xeon).", "BoltzTraP2, band interpolation and Boltzmann transport (14 atoms, 4 bands, 76 irreducible k-points): 4 s on 4 vCPUs (AMD EPYC).", "BoltzTraP2, band interpolation and search for valleys (14 atoms, 4 bands, 76 irreducible k-points): 3 s on 4 vCPUs (AMD EPYC).", "Together these used 19 vCPU-minutes."]}}